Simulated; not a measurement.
{"formula": "YZr2In", "space_group": "Cmcm", "property": "Bader charges", "method": {"name": "r²SCAN, with Bader's analysis of the density", "program": "our DFT code", "known_error": "In our tests on over 100 crystals, our DFT code's and VASP's mean charges of an element differed by 0.01 e in the median, and by about 0.3 e at most, in perchlorates, where our DFT code's match a calculation with all the electrons."}, "notes": ["A Bader charge is not an oxidation state: in a salt it's usually smaller, and in an alloy it also counts how the atoms share the space.", "Our own script averages the atoms' charges, and gives any maximum of the density on a bond between two like atoms of a non-metal or metalloid to those atoms.", "Electrons between the atoms, as in an electride, count as an atom's unless the density has a maximum there."], "structure": {"cell": {"a": 4.182, "b": 21.706, "c": 4.584}, "sites": [["Y", "4c", 0, 0.1923, 0.25], ["Zr", "4c", 0, 0.5518, 0.25], ["Zr", "4c", 0, 0.9478, 0.25], ["In", "4c", 0, 0.3409, 0.25]], "relaxed_in": "r²SCAN", "starting_structure": "a calculated one from the Alexandria database"}, "values": {"mean_charges_e": {"Y": 1.57, "Zr": 0.31, "In": -2.03}, "mean_basin_volumes_Å3": {"Y": 19.1, "Zr": 22.2, "In": 39.8}, "electrons_outside_the_atoms_per_formula_unit": 0.15}, "ground_state": {"method": "r²SCAN", "program": "our DFT code", "energy_above_hull_meV_per_atom": 41, "magnetic_order": "none"}, "notes_on_the_results": {"notes": ["The density has maxima away from the nuclei, whose 0.15 electrons per formula unit belong to no atom."]}, "run_times": {"this_property": ["Our DFT code, r²SCAN single point with Bader charges (8 atoms, 432 k-points): 40 s on 4 vCPUs (AMD EPYC)."]}}